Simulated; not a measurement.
{"formula": "SrEuAg2S2F2", "space_group": "P4mm", "property": "magnetic ground state among collinear orders", "method": {"name": "r²SCAN", "program": "dft", "known_error": "On compounds whose moments are Eu's in our tests, it told rightly whether a magnet has a net moment or is an antiferromagnet in 40 of 65, gave a net moment to 25 of the 51 antiferromagnets, and gave moments to all 6 that have no magnetic order. Its competing phases and elements may have used any of our builds. Put on one zero, their energies agreed within 0.13 meV per atom in nine of ten, but about one magnetic run in fifty ended in another state."}, "notes": ["The moments are spins alone, and a site's is that within a sphere whose radius is about 0.4 of its atom's shortest bond.", "The polarisation is averaged over about 0.1 eV.", "r²SCAN can make the volume of a compound of divalent Eu 5% too small.", "r²SCAN can choose the wrong magnetic order in a metal."], "caution": "Some of these results are doubtful; see the notes after them.", "structure": {"cell": {"a": 4.041, "c": 9.114}, "sites": [["Ag", "2c", 0.5, 0, 0], ["Sr", "1a", 0, 0, 0.3468], ["Eu", "1b", 0.5, 0.5, 0.6622], ["S", "1a", 0, 0, 0.8026], ["S", "1b", 0.5, 0.5, 0.1966], ["F", "2c", 0.5, 0, 0.5049]], "relaxed_in": "r²SCAN", "starting_structure": "a calculated one from the Open Quantum Materials Database"}, "values": {"magnetic_order": "ferromagnetic", "kind_of_order_is_decided_in_this_method": false, "net_moment_μB_per_formula_unit": 6.95, "magnetisation_T": 0.54, "site_moments_μB": {"Eu": 6.69}, "list_of_orders": [{"order": "parallel spins", "energy_meV_per_magnetic_atom": 0}, {"order": "spins opposed in none of the Eu–Eu pairs at 4.04 Å, none at 5.71 Å and all at 9.11 Å", "energy_meV_per_magnetic_atom": 0.2}, {"order": "spins opposed in all of the Eu–Eu pairs at 4.04 Å, none at 5.71 Å and none at 9.11 Å", "energy_meV_per_magnetic_atom": 3.6}, {"order": "spins opposed in half of the Eu–Eu pairs at 4.04 Å, all at 5.71 Å and none at 9.11 Å", "energy_meV_per_magnetic_atom": 3.7}]}, "ground_state": {"method": "r²SCAN", "program": "dft", "energy_above_hull_meV_per_atom": 31}, "notes_on_the_results": {"notes": ["By their coarse meshes of k-points, the list's energies can be several meV off.", "The magnetic order is undecided, since the lowest states are too close to rank with confidence. One of them has opposed spins and no net moment, and the values are for another.", "No state is clearly lower than this one, of those found from ten collinear starts. The list's distances and energies, per Eu, are from rougher runs with fewer k-points, on the structure relaxed from parallel spins. With the full k-points, and relaxed only where that promised a gain, the best other state lies 0.1 meV per Eu lower. That is so slight that parallel spins are shown by convention. The list leaves out further states, from +3.9 up.", "r²SCAN puts europium's filled 4f states too high, which often closes a gap, and then makes its magnetic order and spin polarisation unreliable. In that functional the crystal's electrons nearly fill whole bands, so the real one may well be a semiconductor."]}}